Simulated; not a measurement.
{"formula": "Li2WO3(TeO3)", "space_group": "P2_1/c", "property": "relaxed structure and ground state", "method": {"name": "revPBE+D3", "program": "dft", "in_general": "The crystal is relaxed with density functional theory in a plane-wave PAW code, using revPBE+D3, with spin. That is revPBE, a GGA functional, with the D3(BJ) correction for dispersion forces. DFT starts from a learned potential's guess (PET-MAD or PET-OMat) where that lies near the starting structure, and from the starting structure too where the guess goes far. A few collinear magnetic orders are tried wherever a moment survives, and the relaxation keeps the starting symmetry unless such an order lowers it. All this is at 0 K, for perfectly ordered crystals, without zero-point energy, spin–orbit coupling or a Hubbard U."}, "values": {"volume_Å3_per_atom": 12.03, "density_g_per_cm3": 5.82, "formation_energy_eV_per_atom": -1.838, "band_gap_eV": 3.47, "least_direct_gap_eV": 3.49, "magnetic_order": "none"}, "structure": {"cell": {"a": 5.373, "b": 12.902, "c": 8.487, "beta": 125.15}, "sites": [["Li", "4e", 0.0458, 0.0709, 0.2383], ["Li", "4e", 0.2667, 0.1508, 0.0235], ["W", "4e", 0.4756, 0.0924, 0.7573], ["Te", "4e", 0.1845, 0.7023, 0.9334], ["O", "4e", 0.1407, 0.0541, 0.7471], ["O", "4e", 0.1836, 0.6932, 0.7014], ["O", "4e", 0.2255, 0.2494, 0.6952], ["O", "4e", 0.308, 0.0238, 0.1594], ["O", "4e", 0.3293, 0.0962, 0.5084], ["O", "4e", 0.3341, 0.6547, 0.4651]], "relaxed_in": "revPBE+D3", "starting_structure": "a measured one from the Crystallography Open Database", "before_relaxation": {"space_group": "P2_1/c", "cell": {"a": 5.395, "b": 12.944, "c": 8.527, "beta": 124.87}, "sites": [["Li", "4e", 0.043, 0.068, 0.2361], ["Li", "4e", 0.265, 0.146, 0.0212], ["W", "4e", 0.4721, 0.0929, 0.7549], ["Te", "4e", 0.1828, 0.7042, 0.9321], ["O", "4e", 0.1566, 0.0557, 0.7604], ["O", "4e", 0.1961, 0.6929, 0.7114], ["O", "4e", 0.2197, 0.2482, 0.6932], ["O", "4e", 0.3086, 0.0201, 0.1636], ["O", "4e", 0.3123, 0.0929, 0.5081], ["O", "4e", 0.331, 0.6574, 0.4691]]}}, "measured": ["Measured at 293 K: a = 5.395 Å, b = 12.944 Å, c = 8.527 Å and β = 124.87° (Nguyen and Halasyamani, Inorganic Chemistry, 2012; COD 4330276). The relaxed volume is 1.5% smaller. In the measured cell, the relaxed fractional coordinates put every atom within 0.10 Å of its measured place."], "notes_on_the_results": {"notes": ["Relaxed Li₂WO₃(TeO₃): space group P2_1/c, 40 atoms in the primitive cell, 12.03 Å³ per atom, 5.82 g/cm³", "Neighbours: Li1 and Li2 have 5 O (4 at 1.91 to 2.12 and 1 at 2.39 to 2.62 Å) [more O from 3.02 Å]. W has 6 O (3 at 1.77 to 1.82 and 3 at 2.10 to 2.32 Å) [WO₆ octahedron, uneven bonds, angles 76 to 104°]. Te has 4 O (1 at 1.91, 2 at 1.97 and 1 at 2.44 Å) [TeO₃ trigonal pyramid]. O1 has 1 W at 1.82 Å, 2 Li at 1.94 and 2.39 Å and 1 Te at 2.44 Å. O2 has 1 Te at 1.97 Å, 1 W at 2.10 Å and 1 Li at 2.12 Å. O3 has 1 Te at 1.91 Å, 2 Li at 2.05 and 2.62 Å and 1 W at 2.32 Å. O4 has 1 W at 1.77 Å and 2 Li at 1.94 and 1.97 Å. O5 has 1 W at 1.78 Å and 1 Li at 1.91 Å. O6 has 1 Te at 1.97 Å, 2 Li at 2.06 and 2.09 Å and 1 W at 2.11 Å. The shortest Li–Li distance is 2.88 Å and Li–W 3.14 Å.", "Formation energy: −1.838 eV per atom, from bcc Li (space group Im-3m), bcc W (space group Im-3m), trigonal Te (space group P3_121) and O₂ molecules.", "Magnetism: no moments survive from a start with parallel spins.", "Band gap (revPBE+D3): 3.47 eV, indirect, from Γ to a point near k = (0, 0, 0.33). The least direct gap is 3.49 eV, at Γ. Here k is in the reciprocal axes of the conventional cell."]}, "run_times": {"this_calculation": ["The learned potential PET-MAD, first guess at the structure, which DFT may not use (40 atoms): 13 s on 4 vCPUs (Intel Xeon).", "revPBE+D3 single point (40 atoms, 20 k-points, spin-polarised): 27 s on 4 vCPUs (AMD EPYC).", "revPBE+D3 single point (40 atoms, 80 k-points): 11 s on 16 vCPUs (AMD EPYC).", "revPBE+D3 relaxation (40 atoms, 20 k-points, 10 steps): 14 s on 16 vCPUs (AMD EPYC).", "revPBE+D3 single point with band energies, 2 runs (40 atoms, 20 k-points): 13 s (bands at 22 k-points) and 20 s (bands at 81 k-points) on 16 vCPUs.", "s-dftd3, D3 dispersion energies at several volumes (40 atoms): 1 s on 4 vCPUs (AMD EPYC).", "Together these used 18 vCPU-minutes."]}}